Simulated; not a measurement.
{"formula": "HfNbGe2Sb2", "space_group": "P4mm", "property": "Mössbauer parameters", "of": {"nucleus": "121Sb"}, "method": {"name": "r²SCAN", "program": "dft", "known_error": "In our tests its isomer shifts missed 16 measured ones by 0.5 mm/s on average, and its quadrupole couplings missed 83 measured ones of various elements, three of them Sb's, by 10% in the median."}, "notes": ["The parameters are for atoms at rest. Velocities are for the γ ray of 37.13 keV. The coupling is eQVzz, for the ground level's tabulated quadrupole moment Q of −543 mb (Stone, IAEA, INDC(NDS)-0833, 2021). A site's number counts its element's sites in the structure's order.", "The isomer shift is against InSb, from the density at the nucleus by a straight line that is fitted to the measured shifts of 16 sites. In our tests that line put InSb itself at +0.47 mm/s, and not at zero. How well it ranks similar crystals hasn't been tested.", "Spin–orbit coupling is left out, which can move the gradients at and beside Hf and Sb. In our tests it moved some heavy elements' by next to nothing, and Bi's in Bi₂Se₃ by over half."], "caution": "Some of these results are doubtful; see the notes after them.", "values": {"sites": {"Sb1": {"isomer_shift_mm_per_s": 0.47, "quadrupole_coupling_mm_per_s": 0.4, "Vzz_1e21_V_per_m2": -0.91, "asymmetry": 0, "Vzz_axis": "along c (towards a neighbouring Hf)"}, "Sb2": {"isomer_shift_mm_per_s": 0.72, "quadrupole_coupling_mm_per_s": -5.36, "Vzz_1e21_V_per_m2": 12.2, "asymmetry": 0, "Vzz_axis": "along c (towards a neighbouring Nb)"}}, "mean_isomer_shift_mm_per_s": 0.6}, "structure": {"cell": {"a": 3.766, "c": 8.42}, "sites": [["Hf", "1a", 0, 0, 0], ["Nb", "1b", 0.5, 0.5, 0.4943], ["Ge", "2c", 0.5, 0, 0.2528], ["Sb", "1a", 0, 0, 0.6312], ["Sb", "1b", 0.5, 0.5, 0.8553]], "relaxed_in": "r²SCAN", "starting_structure": "a calculated one from the Open Quantum Materials Database"}, "ground_state": {"method": "r²SCAN", "program": "dft", "energy_above_hull_meV_per_atom": 1, "magnetic_order": "none"}, "notes_on_the_results": {"notes": ["At Sb1, a coarser mesh of k-points changes the quadrupole coupling by 0.02 mm/s.", "By Löwdin's projections, Sb1's valence shell holds 1.56 s and 3.33 p electrons, of which the p orbital along the axis of Vzz holds 1.12 electrons, and the two across it 1.11 each on average; Sb2's valence shell holds 1.54 s and 3.46 p electrons, of which the p orbital along the axis of Vzz holds 1.10 electrons, and the two across it 1.18 each on average. These counts move charge from anions to cations, so they compare only between sites with like neighbours, and to about 0.03 electron. In our tests an imbalance of under 0.2 electron followed the gradient poorly. In a few test crystals an s electron was worth about −19 mm/s of shift, and a p electron +1."]}, "run_times": {"this_property": ["r²SCAN single point with electric field gradients (6 atoms, 3,388 k-points): 19 s on 16 vCPUs (AMD EPYC).", "r²SCAN single point with electric field gradients (6 atoms, 1,568 k-points): 34 s on 4 vCPUs (AMD EPYC).", "r²SCAN single point (6 atoms, 726 k-points): 29 s on 4 vCPUs (AMD EPYC).", "Together these used 9.3 vCPU-minutes."]}}